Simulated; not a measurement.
{"material": "amorphous In₅₃Sn₃₈Ge₉ oxide", "family": "amorphous oxide semiconductors", "design": {"base": "In", "second": "Sn", "second_percent": 38, "third": "Ge", "third_percent": 9, "fourth": null, "fourth_percent": 0}, "nominal_atomic_percent": {"Ge": 3.29, "In": 19.38, "O": 63.44, "Sn": 13.89}, "method": "One cell of this glass, which learned potentials quenched from the melt and DFT then relaxed. One cell's values scatter about the glass's. Springs kept the hot anions from pairing. So fast a quench leaves more disorder than a real glass has, and the composition may really crystallise or unmix. VASP then calculated the cells in r²SCAN+rVV10 at one k-point, without spin. A cell counts as relaxed if no force is over 0.15 eV/Å. A learned potential proposes how the ions follow a strain or a field, and directions in which it slides are pinned. That can leave one cell's modulus a fifth too high. The moduli are Voigt's averages, an upper bound. Neighbours are counted within 1.32 times the cation's usual distance to its three nearest anions, and their means are over the cations. The mean bond length averages each kind of bond's median. The formation energy is from the elements' crystals and molecules, whose runs had their own cutoff and k-meshes, with no correction. The electrons' responses are plain r²SCAN's. ε∞ is from our DFT code, by perturbation theory on a 3×3×3 mesh, with the cells as VASP had relaxed them. The ions' part of κ is VASP's, with Born charges from a finite field at one k-point. The spectrum is VASP's, of independent electrons on a 3×3×3 mesh, with the empty bands raised by HSE06's shift. Tauc's line is fitted where α is 30,000 to 200,000 per cm, and no gap is given where it ends well below the cells' lowest transitions. The index is at 633 nm, from our DFT code's ε∞, with that spectrum's dispersion.", "check_against_measurements": {"summary": "Against measurements on dense films and bulk glasses of oxides and oxynitrides, this method's mean error, and its root-mean-square error in a change, were: density 1% low and 5% (45 cases); Young's modulus 18% low and 21% (29 cases); index 1% high and 3% (34 cases); dielectric constant κ 3% low and 37% (76 cases); Tauc gap 13% low and 23% (31 cases, and 1 with no value). Over amorphous materials of all sorts, they were 1% high and 2% for 50 bond lengths, and 1% high and 13% for 53 coordination numbers. No formation energy or thermal conductivity was compared. Those cases had ε∞ from VASP's finite field at one k-point, so the index and κ with our DFT code's ε∞ haven't been compared with measurements.", "properties": {"density": {"bar": "met", "least_change_taken_as_resolved": "12%"}, "Young's modulus": {"bar": "missed, with an error in a change of 21% (23% among films), against a bar of 11% and 64% for predicting no change", "least_change_taken_as_resolved": "26%"}, "refractive index": {"bar": "missed, with an error in a change of 4.1% among films, against a bar of 3.5% and 19% for predicting no change", "least_change_taken_as_resolved": "7%"}, "dielectric constant κ": {"bar": "missed, with an error in a change of 37% (45% among films), against a bar of 15% and 90% for predicting no change", "least_change_taken_as_resolved": "57%"}, "mean bond length": {"bar": "missed, with an error in a change of 2.7% among films, against a bar of 2% and 22% for predicting no change", "least_change_taken_as_resolved": "4%"}, "mean coordination number": {"bar": "missed, with an error in a change of 13% (15% among films), against a bar of 10% and 69% for predicting no change", "least_change_taken_as_resolved": "17%"}}}, "atoms_in_the_cell": {"Ge": 3, "In": 20, "O": 64, "Sn": 14}, "density_g_per_cm3": 6.53, "youngs_modulus_gpa": 110.128, "mean_coordination": 5.649, "mean_bond_length_angstrom": 2.096, "formation_energy_ev_per_atom": -1.785, "static_dielectric_constant": 14.583, "refractive_index": 2.122, "bulk_modulus_gpa": 108.554, "shear_modulus_gpa": 41.373, "electronic_dielectric_constant": 4.262, "hse06_gap_between_levels_at_gamma_ev": 2.209, "failures": [], "structure_from_the_learned_potential": {"cubic_cell_side_angstrom": 10.979, "positions_angstrom": {"Ge": [[2.181, 8.203, 4.944], [5.523, 9.259, 0.237], [4.796, 0.417, 6.99]], "In": [[2.552, 4.667, 4.758], [8.093, 5.586, 6.797], [8.611, 9.193, 6.425], [0.981, 10.289, 2.792], [2.937, 7.56, 1.902], [6.161, 4.381, 9.099], [7.964, 2.989, 0.75], [7.832, 2.096, 6.738], [4.533, 10.318, 3.698], [5.99, 7.959, 8.161], [0.108, 7.67, 8.228], [2.225, 10.332, 10.753], [2.93, 5.669, 7.895], [10.326, 0.149, 8.647], [5.902, 3.344, 4.218], [7.925, 6.88, 10.718], [10.788, 4.715, 9.678], [10.185, 4.025, 3.572], [5.003, 1.588, 0.245], [10.843, 7.216, 1.181]], "O": [[6.179, 7.948, 10.306], [9.928, 3.367, 0.091], [10.522, 0.312, 1.435], [1.515, 3.458, 10.41], [4.045, 4.629, 9.433], [1.523, 2.816, 5.219], [3.849, 9.115, 0.682], [7.274, 9.58, 7.975], [3.379, 1.041, 9.916], [1.154, 3.106, 2.391], [1.93, 9.867, 6.045], [9.149, 8.513, 1.479], [7.271, 6.207, 8.713], [8.799, 5.259, 4.825], [7.321, 6.828, 1.859], [8.923, 10.113, 10.035], [1.223, 6.139, 9.05], [5.652, 8.425, 3.695], [6.675, 9.615, 1.478], [7.104, 4.941, 0.095], [3.207, 1.278, 7.086], [9.938, 6.628, 10.327], [6.113, 1.222, 7.806], [9.286, 2.445, 2.602], [3.801, 3.185, 1.057], [0.045, 0.348, 4.331], [6.843, 3.929, 7.114], [0.715, 0.989, 9.981], [2.968, 6.659, 3.964], [5.246, 0.274, 5.346], [4.0, 5.362, 6.116], [5.615, 10.709, 10.248], [3.876, 8.405, 5.696], [10.328, 5.999, 2.78], [8.681, 8.217, 4.547], [10.352, 9.451, 7.552], [2.774, 9.125, 3.382], [8.726, 1.487, 8.541], [0.496, 5.128, 5.173], [1.635, 9.257, 9.077], [6.471, 3.446, 2.181], [8.669, 0.223, 5.942], [1.806, 3.799, 7.759], [4.551, 9.928, 7.912], [7.669, 0.988, 0.391], [6.386, 2.59, 10.09], [1.988, 0.761, 1.373], [1.733, 7.385, 6.653], [6.543, 7.146, 6.279], [9.852, 4.342, 7.843], [1.203, 8.858, 1.199], [5.786, 5.444, 3.872], [1.715, 6.08, 0.96], [7.283, 2.056, 4.725], [0.585, 1.471, 7.37], [0.542, 8.177, 4.211], [3.884, 3.373, 3.862], [4.314, 6.037, 1.158], [9.715, 2.711, 5.396], [8.324, 10.538, 3.061], [9.627, 7.104, 6.731], [4.676, 0.882, 2.21], [4.002, 7.392, 8.425], [2.697, 0.626, 3.974]], "Sn": [[1.605, 0.837, 5.639], [6.034, 5.345, 1.844], [3.006, 2.082, 2.612], [5.0, 6.874, 5.035], [9.074, 1.069, 4.168], [7.558, 8.51, 2.958], [2.92, 8.877, 7.586], [2.138, 2.075, 8.776], [2.98, 4.755, 0.169], [10.14, 6.776, 4.704], [8.769, 10.465, 1.045], [7.3, 0.288, 9.289], [0.363, 2.072, 0.811], [0.154, 3.513, 6.555]]}}, "structure_relaxed_by_dft": {"cubic_cell_side_angstrom": 10.976, "positions_angstrom": {"Ge": [[2.179, 8.204, 4.94], [5.521, 9.263, 0.24], [4.794, 0.426, 6.997]], "In": [[2.559, 4.675, 4.755], [8.088, 5.582, 6.783], [8.606, 9.18, 6.422], [0.967, 10.267, 2.795], [2.942, 7.556, 1.903], [6.159, 4.372, 9.083], [7.963, 2.988, 0.742], [7.836, 2.087, 6.741], [4.53, 10.319, 3.704], [5.973, 7.959, 8.153], [0.096, 7.659, 8.237], [2.226, 10.332, 10.758], [2.925, 5.668, 7.892], [10.333, 0.131, 8.656], [5.907, 3.327, 4.198], [7.921, 6.883, 10.687], [10.788, 4.722, 9.681], [10.209, 4.015, 3.561], [5.001, 1.601, 0.256], [10.844, 7.215, 1.179]], "O": [[6.172, 7.951, 10.298], [9.925, 3.372, 0.087], [10.518, 0.308, 1.435], [1.517, 3.454, 10.417], [4.04, 4.613, 9.426], [1.523, 2.821, 5.217], [3.845, 9.11, 0.688], [7.267, 9.574, 7.974], [3.38, 1.053, 9.915], [1.139, 3.106, 2.403], [1.929, 9.866, 6.035], [9.175, 8.516, 1.509], [7.261, 6.206, 8.697], [8.792, 5.249, 4.809], [7.308, 6.843, 1.84], [8.916, 10.082, 10.039], [1.234, 6.144, 9.07], [5.654, 8.424, 3.688], [6.682, 9.617, 1.477], [7.118, 4.945, 0.086], [3.202, 1.286, 7.093], [9.937, 6.646, 10.307], [6.119, 1.226, 7.814], [9.284, 2.444, 2.587], [3.792, 3.197, 1.076], [0.047, 0.357, 4.325], [6.841, 3.92, 7.105], [0.711, 0.994, 9.986], [2.963, 6.654, 3.954], [5.256, 0.274, 5.351], [4.006, 5.368, 6.116], [5.605, 10.717, 10.248], [3.881, 8.402, 5.698], [10.334, 5.99, 2.771], [8.679, 8.202, 4.542], [10.343, 9.437, 7.554], [2.776, 9.124, 3.377], [8.734, 1.476, 8.548], [0.502, 5.137, 5.181], [1.627, 9.278, 9.068], [6.466, 3.438, 2.166], [8.676, 0.215, 5.946], [1.801, 3.807, 7.764], [4.54, 9.926, 7.914], [7.68, 0.984, 0.381], [6.382, 2.601, 10.097], [1.983, 0.761, 1.387], [1.724, 7.378, 6.648], [6.545, 7.15, 6.272], [9.849, 4.347, 7.843], [1.203, 8.857, 1.186], [5.772, 5.435, 3.853], [1.709, 6.069, 0.977], [7.288, 2.047, 4.721], [0.579, 1.472, 7.376], [0.538, 8.175, 4.196], [3.882, 3.352, 3.887], [4.317, 6.043, 1.145], [9.721, 2.714, 5.388], [8.32, 10.536, 3.066], [9.632, 7.091, 6.727], [4.678, 0.882, 2.216], [3.985, 7.391, 8.435], [2.707, 0.631, 3.992]], "Sn": [[1.598, 0.843, 5.641], [6.04, 5.345, 1.827], [3.0, 2.077, 2.622], [5.008, 6.876, 5.023], [9.069, 1.07, 4.167], [7.563, 8.51, 2.954], [2.909, 8.873, 7.58], [2.129, 2.08, 8.783], [2.978, 4.759, 0.165], [10.139, 6.765, 4.699], [8.767, 10.457, 1.048], [7.302, 0.277, 9.288], [0.354, 2.071, 0.818], [0.152, 3.519, 6.555]]}}, "run_times": ["r²SCAN response to a field in our DFT code, 4 runs (96 to 104 atoms): 34 to 38 s each on one H100."]}